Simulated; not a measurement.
{"formula": "Sr2ZnSbP", "space_group": "P2_1/m", "property": "point defect", "of": {"defect": "Al on Zn's site"}, "method": {"name": "r²SCAN+rVV10 supercell at one k-point, searched from several starting structures in PBEsol, corrected for its size, and set against HSE06's band edges", "program": "VASP 6.6.1, with our DFT code for the band edges and the permittivity, and pydefect 0.10.1 for the correction"}, "notes": ["Charges from +1 to −1 were calculated, in a supercell of 50 atoms whose images lie 11.1 Å apart. There, at one mean-value k-point, away from Γ, VASP relaxed eleven defect structures with PBEsol, and then, with r²SCAN+rVV10, the best at each charge that the defect held. A relaxation stops, often at its first step in the second functional, once it is predicted to gain under 4 meV more in the first or 8 meV in the second, and that gain is counted. One that runs out of steps may have up to 50 meV left. The size correction (after Kumagai and Oba) uses a static permittivity of 12.8 to 18.1 by axis.", "Only the nearest neighbours are listed, so longer bonds may be left out.", "The remaining notes are on the crystal's structure and ground state.", "Without spin–orbit coupling, a narrow gap in r²SCAN+rVV10 of a compound of Sb, Te, Hg or Tl can be too wide as well as too narrow."], "caution": "Some of these results are doubtful; see the notes after them.", "structure": {"cell": {"a": 7.528, "b": 4.423, "c": 9.309, "beta": 106.76}, "sites": [["Sr", "2e", 0.1894, 0.25, 0.3951], ["Sr", "2e", 0.2263, 0.25, 0.9698], ["Zn", "2e", 0.5143, 0.25, 0.7379], ["Sb", "2e", 0.6901, 0.25, 0.3018], ["P", "2e", 0.8259, 0.25, 0.8234]], "relaxed_in": "r²SCAN+rVV10", "starting_structure": "a calculated one from the Alexandria database"}, "values": {"host_band_gap_eV": 0.99, "stable_charges": [1, 0], "transition_levels": [{"charges": "+1/0", "above_valence_band_eV": 0.7, "below_conduction_band_eV": 0.29}], "formation_energy_with_fermi_level_at_valence_band_top_eV": {"+1": 0.36, "0": 1.06}, "formation_energy_with_fermi_level_in_mid_gap_eV": 0.85, "growth_for_these_energies": {"favours_the_defect": "most", "chemical_potentials_from_elements_at_0_K_eV": {"Al": -0.63, "Zn": -0.12}, "in_equilibrium_with": ["the phases into which the crystal would decompose, in its place", "solid Sr₂ZnP₂ from Alexandria", "solid Sr₄Zn₅₁ from the Materials Project", "solid Sr₃AlP₃ (structure by analogy)", "solid Sr₃Al₂P₄ from the Materials Project"]}, "unpaired_electrons": {"+1": 0, "0": 1}}, "ground_state": {"method": "r²SCAN+rVV10", "program": "our DFT code", "energy_above_hull_meV_per_atom": 9, "magnetic_order": "none"}, "notes_on_the_results": {"notes": ["Aligned by the mean electrostatic potential, HSE06's valence-band top lies 0.22 eV below r²SCAN+rVV10's, and its conduction-band bottom 0.13 eV above r²SCAN+rVV10's, whose gap is 0.65 eV with the supercell's settings. These values leave out spin–orbit coupling, which narrows the ground state's gap by 0.03 eV. Unless it is said below, a deep level stays put while those edges move, so its depth changes by that edge's shift.", "At a charge of 0 the electron has a wide orbital made of the band's own states, so that electron's energy is counted from the conduction-band bottom, and moves with it from r²SCAN to HSE06.", "At a charge of +1, it has 1 P at 2.23 Å and 2 Sb at 2.65 Å, where Zn had 1 P at 2.25 Å and 2 Sb at 2.66 Å. At a charge of 0, with one unpaired electron, it has 1 P at 2.25 Å and 2 Sb at 2.67 Å, where Zn had 1 P at 2.25 Å and 2 Sb at 2.66 Å.", "These energies put the crystal 9 meV per atom above its competing phases of other formulas, which is within the functional's error, so it is taken as level with them, which narrows the chemical potentials' range or fixes them.", "The following capture's numbers are only for information, and aren't settled, since a carrier has a wide orbital, which so small a cell confines. At a charge of 0 the defect can capture a hole from the valence-band top, which frees 0.70 eV. The atoms then move, by 2.1 amu^½ Å in mass-weighted distance, and give 0.19 eV to phonons, so the emission peaks at 0.51 eV. Of that relaxation, 0.08 eV is the correction for the cell's size, mostly for the ions' polarisation beyond it. The motion and its forces are only those within the cell. By the forces that set off that motion, the phonons' mean energy is 23 meV, and so the Huang–Rhys factor is 8.3. That makes the band 0.15 eV wide at half its height in the cold, and 0.24 eV at 300 K. The two states' parabolas cross 0.35 eV up, which is the classical barrier to capture without light. Any error in HSE06's gap passes into these energies.", "At a charge of −1 the extra electrons spread widely from each of the search's usual starting structures that settled in PBEsol, whose conduction band lies too low. So four distorted starting structures were relaxed again at a k-point where that band lies 0.32 eV higher. The lowest structure that kept those electrons localised gave no such state back at the usual k-point, with its atoms held. A DX centre isn't ruled out.", "With the Fermi level at the valence-band top, the formation energy is 2.08 eV at a charge of −1. By these runs that charge is never stable, and in a larger cell the defect may not keep it."], "on_the_method": {"known_error": "Twenty donors' levels were 0.15 eV from measured ones on average, but the seven deeper than 0.1 eV were 0.4 off and the worst 1.4; formation energies were 0.5 eV off for Schottky and Frenkel pairs, nearly all in halides, and a like calculation of neutral oxygen vacancies was 0.8 eV off."}}, "run_times": {"this_property": ["Our DFT code, r²SCAN single point, 2 runs (10 atoms): 16 s (36 k-points) and 20 s (140 k-points) on 4 vCPUs (AMD EPYC).", "Our DFT code, r²SCAN single point with band energies (10 atoms, 72 k-points, bands at 134 k-points): 14 s on 16 vCPUs (AMD EPYC).", "Our DFT code, r²SCAN single point with band energies, 2 runs (10 atoms, 72 k-points): 12 s (bands at 16 k-points) and 14 s (bands at 15 k-points) on 4 vCPUs (AMD EPYC).", "Our DFT code, HSE06 single point with band energies (10 atoms, 48 k-points, bands at 1 k-point): 1.7 min on 16 vCPUs (Intel Xeon).", "Our DFT code, r²SCAN single point with band energies (10 atoms, 72 k-points, bands at 4 k-points): 16 s on 4 vCPUs (Intel Xeon).", "Our DFT code, r²SCAN DFPT Γ-point phonons, permittivity and Born charges with their ground state (10 atoms, 72 k-points, 216-point k-mesh for the density and further k-points of its own for the field's response): 2.6 min on 16 vCPUs (Intel Xeon).", "pydefect, finite-size charge corrections, 13 runs: 1 to 2 s each on 4 vCPUs (AMD EPYC), summing to 20 s.", "Its runs, timed or not, include those on the perfect crystal, and any on an element, but not those behind its hull of competing phases."]}}